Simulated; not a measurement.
{"formula": "Ca3ZnCoO6", "space_group": "C2/c", "property": "magnetic ground state among collinear orders", "method": {"name": "r²SCAN+U (U = 2.3 eV on Co)", "program": "dft", "known_error": "On oxides and halides with a U in our tests, it told rightly whether a magnet has a net moment or is an antiferromagnet in 158 of 184, missed measured ordered moments by 0.3 μB on average, and gave an order to 10 of 11 that really have none. Its competing phases and elements may have used one too. Put on one zero, their energies agreed within 0.13 meV per atom in nine of ten, but about one magnetic run in fifty ended in another state."}, "notes": ["The moments are spins alone, and a site's is that within a sphere whose radius is about 0.4 of its atom's shortest bond.", "A label such as O3 counts that element's sites, in the structure's order.", "The crystal's structure is within 0.1 Å of space group R-3c.", "In our tests on oxides, the gap in r²SCAN with a U missed measured ones by 0.5 eV on average, and was about as often too wide as too narrow.", "With a U, an order of the d orbitals can distort a crystal far more than it really does."], "caution": "Some of these results are doubtful; see the notes after them.", "values": {"magnetic_order": "antiferromagnetic", "kind_of_order_is_decided_in_this_method": true, "net_moment_μB_per_formula_unit": 0.0, "site_moments_μB": {"Co": [0.96, -0.96], "O3": [0.04, -0.04]}, "list_of_orders": [{"order": "the ground state's order (spins opposed in all of the Co–Co pairs at 5.29 Å, all at 5.51 Å and none at 6.28 Å)", "energy_meV_per_magnetic_atom": -0.7}, {"order": "spins opposed in all of the Co–Co pairs at 5.29 Å, 1/3 at 5.51 Å and all at 6.28 Å", "energy_meV_per_magnetic_atom": -0.5}, {"order": "spins opposed in none of the Co–Co pairs at 5.29 Å, 2/3 at 5.51 Å and half at 6.28 Å", "energy_meV_per_magnetic_atom": -0.4}, {"order": "spins opposed in half of the Co–Co pairs at 5.29 Å, half at 5.51 Å and none at 6.28 Å", "energy_meV_per_magnetic_atom": -0.4}, {"order": "parallel spins", "energy_meV_per_magnetic_atom": 0}]}, "structure": {"cell": {"a": 8.734, "b": 9.015, "c": 6.344, "beta": 92.37}, "sites": [["Ca", "4e", 0, 0.1152, 0.25], ["Ca", "8f", 0.1832, 0.4322, 0.3848], ["Zn", "4e", 0, 0.7474, 0.25], ["Co", "4c", 0.25, 0.25, 0], ["O", "8f", 0.0677, 0.3517, 0.0486], ["O", "8f", 0.1301, 0.0852, 0.9197], ["O", "8f", 0.2294, 0.3152, 0.7141]], "relaxed_in": "r²SCAN+U (U = 2.3 eV on Co)", "starting_structure": "a guess, made by putting other elements into another crystal's structure, and relaxing or resizing it with learned potentials"}, "ground_state": {"method": "r²SCAN+U", "program": "dft", "energy_above_hull_meV_per_atom": 3}, "notes_on_the_results": {"notes": ["By their coarse meshes of k-points, the list's energies can be several meV off.", "The lowest orders that were compared lie within 1 meV per magnetic atom of each other, so in this method the crystal would order only below about 10 K, if at all, unless other pairs of spins couple more strongly.", "The crystal's relaxation began in space group R-3c with 22 atoms in the primitive cell, and didn't keep that symmetry.", "Spins are opposed in all of the Co–Co pairs at 5.29 Å and in all at 5.51 Å. The spins form alternating (001) layers, 3.2 Å apart.", "This is the lowest state found from 14 collinear starts. The list's distances and energies, per Co, are from rougher runs with fewer k-points, on the structure relaxed from parallel spins. With the full k-points, and relaxed only where that promised a gain, this state lies 0.7 meV per Co below parallel spins. Relaxing this order promised next to no gain, so its structure is the one to which the parallel start relaxed. The list leaves out further states, from 0.0 up.", "The electrons with a U may settle in several states, and this is the lowest that a search found in this cell. The orbitals with a U have less symmetry than the starting structure, and the atoms were free to follow. A run that starts from free atoms' orbitals, with high parallel spins, ends instead in another insulating state with moments of 3.2 μB. That lies 149 meV per atom above the lowest state that a search of the orbitals finds, with both on a starting guess that a learned potential had relaxed and DFT hadn't."]}}